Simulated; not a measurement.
{"series": "XPS lines: the N vacancy in a stack of Si₃N₄ on the polar faces of Al₀.₂₅Ga₀.₇₅N, by its depth at interface 1, the metal face, (0001), of Al₀.₂₅Ga₀.₇₅N under Si₃N₄", "what_changes": "its depth. The atom with the hole differs too, as each member says", "about": "These values are gathered from the members' own records, and the series may have further members that aren't given here. A pair of members is compared in the methods that have both. The methods disagree on it if two put it in opposite orders, each by more than any stated margin, and it's otherwise too close to tell if one is within that margin. Signs are counted likewise. A percentage is null where the mean size is within the margin. Agreement between methods doesn't show that they're right.", "quantities": [{"quantity": "the change that the defect makes in an atom's N 1s binding energy, in eV, with the defect in charge +1", "methods_and_checks": ["XPS binding energies by ΔSCF in VASP 6.6.1, with plane waves to 420 eV and PAW potentials, in the screened hybrid HSE06, the meta-GGA r²SCAN and the GGA PBEsol, each self-consistent. A binding energy is the total energy with one core electron taken from one atom, less the ground state's, with the atoms held. The valence electrons relax about the hole. The hole is spherical and has no spin, and the other core electrons are frozen, so there are no multiplets, spin–orbit splittings, satellites or widths. The structures were relaxed beforehand in our DFT code's HSE06. The runs have the one k-point (¼, ¼, ¼). The electron leaves the cell, and the hole's periodic images are removed by this study's own solution of Komsa and Pasquarello's model, with the layers' calculated optical permittivities. That leaves a lone hole at its nearest interface, with the thick layer on each side going on for ever, and with any layer of under 8.5 Å between them as it is. No layer has free carriers. The defect has the lowest form that a search found near its site, from starts that were built by rule or proposed by learned potentials. It's named as it was built, and its bonds show what it became. Only a few of the added and near atoms have a hole. Most near ones were picked for a bond to an added atom or for the largest change of their potential in our DFT code, so they aren't typical. Each charge has the spin that a search for lower electronic states found in our DFT code, and keeps it with the hole. Of the charges that stayed at the defect, those given are up to three that HSE06 has lowest as the Fermi level crosses the gap of Al₀.₂₅Ga₀.₇₅N, with the one at its top, and the neutral one of a bare O vacancy. None under −4 was tried, and those over +4 only for some impurities and added protons. The defect's own images are removed by that model too, with static permittivities, and its cell is lined up with the clean stack at the far atoms. Each binding energy is calculated as a difference from the same line in a gas, and put on an absolute scale by the measured N 1s at 405.56 eV in NH₃ (as given in Huang, J. Chem. Theory Comput., 20, 7990, 2024). A shift uses no measured value. The valence edge of Al₀.₂₅Ga₀.₇₅N is its bulk's, at the layer's middle in the clean stack, in each functional's own bands, and a crystal's includes spin–orbit coupling. Its distance from this cell's last filled level is our DFT code's, with r²SCAN's for PBEsol. A measurement from the Fermi level is higher by that level's height over the edge. Against measurements, this study's HSE06 values (r²SCAN's at metals) were off on average by 0.32 eV (28.4%) in 55 shifts of atoms at interfaces or defects (with the right sign in 50 of the 51 of 0.3 eV or more), 0.33 eV (12.1%) in 16 shifts between layers (with the right sign in 16 of the 16 of 0.3 eV or more) and 0.42 eV (42% of a typical shift of 1 eV) in 38 lines counted from another element's or from a metal's Fermi level. Our marks are 25% with nine right signs in ten for each of the first two groups, and 0.5 eV for the third. By those, the first misses. Without GeO₂'s values, whose miss led us to change Ge's PAW file, the first group was 0.29 eV (26.6%) off, and the first misses. 49 more measured values have no calculated one. A measured peak's assignment to a bonding is itself often inferred, and some were measured on another shell, as Ga's and Ge's 3d. As a test of the frozen core, HSE06's shifts between gas molecules were set against all-electron ΔSCF in PySCF: N 1s was, on average over 5 shifts, 0.07 eV (2%) off. Each value is one atom's, in one small model, and atoms of one bonding differ by a few tenths of an eV in a glass. The core is frozen but for the hole."], "members": [{"member": "a vacancy of N (built at N253), 1.2 Å into the amorphous Si₃N₄ from interface 1: N286, 5.1 Å from the defect's centre, with bonds to three Si", "HSE06": 0.32}, {"member": "a vacancy of N (built at N262), 3.4 Å into the amorphous Si₃N₄ from interface 1: N169, 3.6 Å from the defect's centre, with bonds to two Si and one H"}, {"member": "a vacancy of N (built at N262), 3.4 Å into the amorphous Si₃N₄ from interface 1: N255, 3.0 Å from the defect's centre, with bonds to three Si", "HSE06": 0.07, "r²SCAN": 0.06, "PBEsol": 0.06}]}, {"quantity": "the change that the defect makes in an atom's N 1s binding energy, in eV, with the defect in charge −1", "methods_and_checks": ["XPS binding energies by ΔSCF in VASP 6.6.1, with plane waves to 420 eV and PAW potentials, in the screened hybrid HSE06, the meta-GGA r²SCAN and the GGA PBEsol, each self-consistent. A binding energy is the total energy with one core electron taken from one atom, less the ground state's, with the atoms held. The valence electrons relax about the hole. The hole is spherical and has no spin, and the other core electrons are frozen, so there are no multiplets, spin–orbit splittings, satellites or widths. The structures were relaxed beforehand in our DFT code's HSE06. The runs have the one k-point (¼, ¼, ¼). The electron leaves the cell, and the hole's periodic images are removed by this study's own solution of Komsa and Pasquarello's model, with the layers' calculated optical permittivities. That leaves a lone hole at its nearest interface, with the thick layer on each side going on for ever, and with any layer of under 8.5 Å between them as it is. No layer has free carriers. The defect has the lowest form that a search found near its site, from starts that were built by rule or proposed by learned potentials. It's named as it was built, and its bonds show what it became. Only a few of the added and near atoms have a hole. Most near ones were picked for a bond to an added atom or for the largest change of their potential in our DFT code, so they aren't typical. Each charge has the spin that a search for lower electronic states found in our DFT code, and keeps it with the hole. Of the charges that stayed at the defect, those given are up to three that HSE06 has lowest as the Fermi level crosses the gap of Al₀.₂₅Ga₀.₇₅N, with the one at its top, and the neutral one of a bare O vacancy. None under −4 was tried, and those over +4 only for some impurities and added protons. The defect's own images are removed by that model too, with static permittivities, and its cell is lined up with the clean stack at the far atoms. Each binding energy is calculated as a difference from the same line in a gas, and put on an absolute scale by the measured N 1s at 405.56 eV in NH₃ (as given in Huang, J. Chem. Theory Comput., 20, 7990, 2024). A shift uses no measured value. The valence edge of Al₀.₂₅Ga₀.₇₅N is its bulk's, at the layer's middle in the clean stack, in each functional's own bands, and a crystal's includes spin–orbit coupling. Its distance from this cell's last filled level is our DFT code's, with r²SCAN's for PBEsol. A measurement from the Fermi level is higher by that level's height over the edge. Against measurements, this study's HSE06 values (r²SCAN's at metals) were off on average by 0.32 eV (28.4%) in 55 shifts of atoms at interfaces or defects (with the right sign in 50 of the 51 of 0.3 eV or more), 0.33 eV (12.1%) in 16 shifts between layers (with the right sign in 16 of the 16 of 0.3 eV or more) and 0.42 eV (42% of a typical shift of 1 eV) in 38 lines counted from another element's or from a metal's Fermi level. Our marks are 25% with nine right signs in ten for each of the first two groups, and 0.5 eV for the third. By those, the first misses. Without GeO₂'s values, whose miss led us to change Ge's PAW file, the first group was 0.29 eV (26.6%) off, and the first misses. 49 more measured values have no calculated one. A measured peak's assignment to a bonding is itself often inferred, and some were measured on another shell, as Ga's and Ge's 3d. As a test of the frozen core, HSE06's shifts between gas molecules were set against all-electron ΔSCF in PySCF: N 1s was, on average over 5 shifts, 0.07 eV (2%) off. Each value is one atom's, in one small model, and atoms of one bonding differ by a few tenths of an eV in a glass. The core is frozen but for the hole."], "members": [{"member": "a vacancy of N (built at N253), 1.2 Å into the amorphous Si₃N₄ from interface 1: N286, 5.2 Å from the defect's centre, with bonds to three Si", "HSE06": -0.32}, {"member": "a vacancy of N (built at N262), 3.4 Å into the amorphous Si₃N₄ from interface 1: N169, 3.5 Å from the defect's centre, with bonds to three Si and one H", "HSE06": 1.69, "r²SCAN": 1.66, "PBEsol": 1.6}, {"member": "a vacancy of N (built at N262), 3.4 Å into the amorphous Si₃N₄ from interface 1: N255, 3.4 Å from the defect's centre, with bonds to three Si", "HSE06": -0.89, "r²SCAN": -0.86, "PBEsol": -0.83}]}, {"quantity": "the change that the defect makes in an atom's Si 2p binding energy, in eV, with the defect in charge −1", "methods_and_checks": ["XPS binding energies by ΔSCF in VASP 6.6.1, with plane waves to 420 eV and PAW potentials, in the screened hybrid HSE06, the meta-GGA r²SCAN and the GGA PBEsol, each self-consistent. A binding energy is the total energy with one core electron taken from one atom, less the ground state's, with the atoms held. The valence electrons relax about the hole. The hole is spherical and has no spin, and the other core electrons are frozen, so there are no multiplets, spin–orbit splittings, satellites or widths. The structures were relaxed beforehand in our DFT code's HSE06. The runs have the one k-point (¼, ¼, ¼). The electron leaves the cell, and the hole's periodic images are removed by this study's own solution of Komsa and Pasquarello's model, with the layers' calculated optical permittivities. That leaves a lone hole at its nearest interface, with the thick layer on each side going on for ever, and with any layer of under 8.5 Å between them as it is. No layer has free carriers. The defect has the lowest form that a search found near its site, from starts that were built by rule or proposed by learned potentials. It's named as it was built, and its bonds show what it became. Only a few of the added and near atoms have a hole. Most near ones were picked for a bond to an added atom or for the largest change of their potential in our DFT code, so they aren't typical. Each charge has the spin that a search for lower electronic states found in our DFT code, and keeps it with the hole. Of the charges that stayed at the defect, those given are up to three that HSE06 has lowest as the Fermi level crosses the gap of Al₀.₂₅Ga₀.₇₅N, with the one at its top, and the neutral one of a bare O vacancy. None under −4 was tried, and those over +4 only for some impurities and added protons. The defect's own images are removed by that model too, with static permittivities, and its cell is lined up with the clean stack at the far atoms. Each binding energy is calculated as a difference from the same line in a gas, and put on an absolute scale by the measured Si 2p at 107.3 eV in SiH₄ (as given in Ozaki, arXiv:1607.05544, 2016). A shift uses no measured value. The valence edge of Al₀.₂₅Ga₀.₇₅N is its bulk's, at the layer's middle in the clean stack, in each functional's own bands, and a crystal's includes spin–orbit coupling. Its distance from this cell's last filled level is our DFT code's, with r²SCAN's for PBEsol. A measurement from the Fermi level is higher by that level's height over the edge. Against measurements, this study's HSE06 values (r²SCAN's at metals) were off on average by 0.32 eV (28.4%) in 55 shifts of atoms at interfaces or defects (with the right sign in 50 of the 51 of 0.3 eV or more), 0.33 eV (12.1%) in 16 shifts between layers (with the right sign in 16 of the 16 of 0.3 eV or more) and 0.42 eV (42% of a typical shift of 1 eV) in 38 lines counted from another element's or from a metal's Fermi level. Our marks are 25% with nine right signs in ten for each of the first two groups, and 0.5 eV for the third. By those, the first misses. Without GeO₂'s values, whose miss led us to change Ge's PAW file, the first group was 0.29 eV (26.6%) off, and the first misses. 49 more measured values have no calculated one. A measured peak's assignment to a bonding is itself often inferred, and some were measured on another shell, as Ga's and Ge's 3d. Of the shifts in the first two groups, Si's 36 were 0.20 eV (10.8%) off. As a test of the frozen core, HSE06's shifts between gas molecules were set against all-electron ΔSCF in PySCF: Si 2p was, on average over 5 shifts, 0.26 eV (12%) too large. Each value is one atom's, in one small model, and atoms of one bonding differ by a few tenths of an eV in a glass. The core is frozen but for the hole."], "members": [{"member": "a vacancy of N (built at N253), 1.2 Å into the amorphous Si₃N₄ from interface 1: Si198, 1.1 Å from the defect's centre, with bonds to two N, one Ga and one Si", "HSE06": -1.57, "r²SCAN": -1.62, "PBEsol": -1.44}, {"member": "a vacancy of N (built at N262), 3.4 Å into the amorphous Si₃N₄ from interface 1: Si202, 1.6 Å from the defect's centre, with bonds to three N", "note": "Going by the potential at this atom in our DFT code's HSE06, a cell of twice the area would add -0.10 eV to its line.", "HSE06": -2.01, "r²SCAN": -2.02, "PBEsol": -1.82}], "agreement": {"margin": 0.1, "all methods": {"on_each_member's_sign": {"agree": 2, "disagree": 0}, "on_each_pair's_order": {"agree": 1, "disagree": 0}}, "r²SCAN against HSE06": {"on_each_member's_sign": {"agree": 2, "disagree": 0}, "on_each_pair's_order": {"agree": 1, "disagree": 0}, "mean_difference": -0.03, "mean_absolute_difference_as_percent_of_the_mean_size": 1.7, "mean_absolute_difference_in_changes_between_members_as_percent_of_their_mean_size": 9.1}, "PBEsol against HSE06": {"on_each_member's_sign": {"agree": 2, "disagree": 0}, "on_each_pair's_order": {"agree": 1, "disagree": 0}, "mean_difference": 0.16, "mean_absolute_difference_as_percent_of_the_mean_size": 8.9, "mean_absolute_difference_in_changes_between_members_as_percent_of_their_mean_size": 13.6}}}, {"quantity": "the change that the defect makes in an atom's Si 2p binding energy, in eV, with the defect in charge +1", "methods_and_checks": ["XPS binding energies by ΔSCF in VASP 6.6.1, with plane waves to 420 eV and PAW potentials, in the screened hybrid HSE06, the meta-GGA r²SCAN and the GGA PBEsol, each self-consistent. A binding energy is the total energy with one core electron taken from one atom, less the ground state's, with the atoms held. The valence electrons relax about the hole. The hole is spherical and has no spin, and the other core electrons are frozen, so there are no multiplets, spin–orbit splittings, satellites or widths. The structures were relaxed beforehand in our DFT code's HSE06. The runs have the one k-point (¼, ¼, ¼). The electron leaves the cell, and the hole's periodic images are removed by this study's own solution of Komsa and Pasquarello's model, with the layers' calculated optical permittivities. That leaves a lone hole at its nearest interface, with the thick layer on each side going on for ever, and with any layer of under 8.5 Å between them as it is. No layer has free carriers. The defect has the lowest form that a search found near its site, from starts that were built by rule or proposed by learned potentials. It's named as it was built, and its bonds show what it became. Only a few of the added and near atoms have a hole. Most near ones were picked for a bond to an added atom or for the largest change of their potential in our DFT code, so they aren't typical. Each charge has the spin that a search for lower electronic states found in our DFT code, and keeps it with the hole. Of the charges that stayed at the defect, those given are up to three that HSE06 has lowest as the Fermi level crosses the gap of Al₀.₂₅Ga₀.₇₅N, with the one at its top, and the neutral one of a bare O vacancy. None under −4 was tried, and those over +4 only for some impurities and added protons. The defect's own images are removed by that model too, with static permittivities, and its cell is lined up with the clean stack at the far atoms. Each binding energy is calculated as a difference from the same line in a gas, and put on an absolute scale by the measured Si 2p at 107.3 eV in SiH₄ (as given in Ozaki, arXiv:1607.05544, 2016). A shift uses no measured value. The valence edge of Al₀.₂₅Ga₀.₇₅N is its bulk's, at the layer's middle in the clean stack, in each functional's own bands, and a crystal's includes spin–orbit coupling. Its distance from this cell's last filled level is our DFT code's, with r²SCAN's for PBEsol. A measurement from the Fermi level is higher by that level's height over the edge. Against measurements, this study's HSE06 values (r²SCAN's at metals) were off on average by 0.32 eV (28.4%) in 55 shifts of atoms at interfaces or defects (with the right sign in 50 of the 51 of 0.3 eV or more), 0.33 eV (12.1%) in 16 shifts between layers (with the right sign in 16 of the 16 of 0.3 eV or more) and 0.42 eV (42% of a typical shift of 1 eV) in 38 lines counted from another element's or from a metal's Fermi level. Our marks are 25% with nine right signs in ten for each of the first two groups, and 0.5 eV for the third. By those, the first misses. Without GeO₂'s values, whose miss led us to change Ge's PAW file, the first group was 0.29 eV (26.6%) off, and the first misses. 49 more measured values have no calculated one. A measured peak's assignment to a bonding is itself often inferred, and some were measured on another shell, as Ga's and Ge's 3d. Of the shifts in the first two groups, Si's 36 were 0.20 eV (10.8%) off. As a test of the frozen core, HSE06's shifts between gas molecules were set against all-electron ΔSCF in PySCF: Si 2p was, on average over 5 shifts, 0.26 eV (12%) too large. Each value is one atom's, in one small model, and atoms of one bonding differ by a few tenths of an eV in a glass. The core is frozen but for the hole."], "members": [{"member": "a vacancy of N (built at N253), 1.2 Å into the amorphous Si₃N₄ from interface 1: Si198, 1.8 Å from the defect's centre, with bonds to three N", "HSE06": 0.58, "r²SCAN": 0.46, "PBEsol": 0.46}, {"member": "a vacancy of N (built at N262), 3.4 Å into the amorphous Si₃N₄ from interface 1: Si202, 1.6 Å from the defect's centre, with bonds to three N and one Si"}]}]}